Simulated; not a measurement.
{"formula": "As2SeS2", "space_group": "P2_1/c", "property": "Seebeck coefficient against doping and temperature", "of": {"carriers": "holes"}, "method": {"name": "Boltzmann equation at a constant relaxation time, on r²SCAN's bands with spin–orbit coupling and without rVV10", "program": "The DFT code and BoltzTraP2 26.3.1", "known_error": "In our only tests with gaps over 1 eV in r²SCAN, on three oxides and TiCoSb, whose gaps reach 2.2 eV, it fell short of all 14 measured coefficients, typically by a third. Our checks add no k-points between the lines that a note describes, so a value can occasionally be off by several times what they show, above all where many bands cross near an edge, as in a supercell."}, "notes": ["Each mass is that of one parabolic band with as many holes and the same conductivity or Seebeck coefficient.", "The values without an axis are for grains of all orientations side by side. In so low a symmetry the axes are the conductivity's principal ones, which are found anew at each doping and temperature.", "While one sign of carrier conducts, the coefficient depends on how the relaxation time changes with energy, and not on its length. The second set of values has scattering in proportion to the density of states, which in doped crystals missed measurements by more, nearly always falling short, and sometimes had the wrong sign.", "The highest power factor is sought among the dopings of 10¹⁷ to 10²¹ per cm³ that give the coefficient the carriers' own sign, and leave the Fermi level within 0.5 eV of the gap.", "Doping only moves the Fermi level in the static crystal's bands, which is crude at 10²¹ per cm³. Phonon drag and polarons are left out, and whether the crystal can be so doped or so heated isn't calculated.", "The remaining notes are on the crystal's structure and ground state.", "The gap in r²SCAN+rVV10 is typically 20 to 30% too narrow, by our tests."], "caution": "Some of these results are doubtful; see the notes after them.", "structure": {"cell": {"a": 4.483, "b": 9.458, "c": 11.921, "beta": 107.48}, "sites": [["As", "4e", 0.053, 0.1288, 0.2785], ["As", "4e", 0.2881, 0.673, 0.9833], ["Se", "4e", 0.1802, 0.0825, 0.6633], ["S", "4e", 0.0602, 0.7044, 0.5987], ["S", "4e", 0.3688, 0.6313, 0.3831]], "relaxed_in": "r²SCAN+rVV10", "starting_structure": "a calculated one from the Alexandria database"}, "values": {"net_doping_per_cm3": [1e+18, 1e+19, 1e+20, 1e+21], "seebeck_coefficient_microvolt_per_K": {"300 K": [541, 348, 178, 55], "600 K": [661, 463, 272, 111], "900 K": [712, 525, 330, 151]}, "seebeck_coefficient_with_scattering_by_density_of_states_microvolt_per_K": {"300 K": [434, 241, 85, 5], "600 K": [559, 362, 176, 38], "900 K": [588, 434, 241, 76]}, "seebeck_coefficient_by_axis_microvolt_per_K": {"best conducting": {"300 K": [528, 335, 169, 53], "600 K": [653, 456, 266, 107], "900 K": [713, 522, 327, 150]}, "second": {"300 K": [546, 353, 186, 73], "600 K": [676, 478, 287, 121], "900 K": [726, 534, 338, 152]}, "third": {"300 K": [570, 374, 191, 35], "600 K": [660, 462, 267, 102], "900 K": [690, 522, 326, 153]}}, "conductivity_over_relaxation_time_1e18_per_ohm_m_s": {"300 K": [0.034, 0.33, 3.1, 20], "600 K": [0.024, 0.24, 2.3, 17], "900 K": [0.018, 0.18, 1.7, 14]}, "conductivity_over_relaxation_time_by_axis_1e18_per_ohm_m_s": {"best conducting": {"300 K": [0.055, 0.54, 4.8, 29], "600 K": [0.036, 0.36, 3.4, 24], "900 K": [0.027, 0.26, 2.5, 20]}, "second": {"300 K": [0.026, 0.25, 2.4, 18], "600 K": [0.02, 0.2, 1.9, 16], "900 K": [0.016, 0.16, 1.5, 13]}, "third": {"300 K": [0.02, 0.2, 2.1, 12], "600 K": [0.016, 0.16, 1.6, 10], "900 K": [0.012, 0.12, 1.2, 8.9]}}, "undoped_seebeck_coefficient_microvolt_per_K": {"600 K": -318, "900 K": -285}, "undoped_seebeck_coefficient_with_scattering_by_density_of_states_microvolt_per_K": {"600 K": -830, "900 K": -625}, "undoped_seebeck_coefficient_by_axis_microvolt_per_K": {"best conducting": {"600 K": -701, "900 K": -518}, "second": {"600 K": null, "900 K": -45}, "third": {"600 K": 67, "900 K": 22}}, "undoped_conductivity_over_relaxation_time_1e18_per_ohm_m_s": {"600 K": 2.9e-05, "900 K": 0.0032}, "undoped_conductivity_over_relaxation_time_by_axis_1e18_per_ohm_m_s": {"best conducting": {"600 K": 4.4e-05, "900 K": 0.005}, "second": {"600 K": 2.5e-05, "900 K": 0.0026}, "third": {"600 K": 1.7e-05, "900 K": 0.0018}}, "undoped_carriers_of_each_sign_per_cm3": {"600 K": 410000000000000.0, "900 K": 5.4e+16}, "fermi_level_below_the_valence_band_top_eV": {"300 K": [-0.09, -0.03, 0.05, 0.17], "600 K": [-0.26, -0.14, -0.01, 0.15], "900 K": [-0.46, -0.28, -0.1, 0.11]}, "conductivity_mass_in_electron_masses": {"300 K": [0.83, 0.84, 0.91, 1.4], "600 K": [1.2, 1.2, 1.2, 1.7], "900 K": [1.6, 1.6, 1.6, 2.0]}, "seebeck_mass_in_electron_masses": {"300 K": [1.4, 1.5, 1.7, 1.9], "600 K": [1.8, 1.8, 1.9, 2.0], "900 K": [2.0, 2.0, 2.0, 2.1]}, "highest_power_factor_over_relaxation_time_1e10_W_per_m_K2_s": {"300 K": 11, "600 K": 23, "900 K": 33}, "doping_at_that_power_factor_per_cm3": {"300 K": 2e+20, "600 K": 4e+20, "900 K": 7e+20}, "seebeck_coefficient_at_that_power_factor_microvolt_per_K": {"300 K": 134, "600 K": 161, "900 K": 173}, "gap_of_these_bands_eV": 1.26}, "ground_state": {"method": "r²SCAN+rVV10", "program": "dft", "energy_above_hull_meV_per_atom": 20, "magnetic_order": "none"}, "notes_on_the_results": {"notes": ["The undoped crystal's own electrons and holes change the coefficient by 10 μV/K or more up to 10¹⁸ per cm³ at 900 K, and the second set's often at heavier doping and lower temperature too. Those values hang on the gap, and on giving electrons and holes the same relaxation time. r²SCAN usually makes a gap too narrow. HSE06 gives these bands a gap of 1.80 eV.", "The bands have a gap of 1.26 eV, against a gap of 1.26 eV without spin–orbit coupling.", "Within 0.3 eV of their top, the valence bands have maxima at the zone-boundary point k = (0.5, 0, 0) (one valley), at a point near k = (0.2, 0, −0.48) (2 valleys, 0.04 eV lower), at a point near k = (0.37, 0, 0.16) (2 valleys, 0.21 eV lower), at the zone-boundary point k = (0.5, 0, 0) (one valley, 0.28 eV lower) and further off at other points. Here k is in the reciprocal axes of the conventional cell. Valleys with a barrier of under 15 meV between them count as one. Where two bands cross, the interpolation can make the crossing look like a valley.", "The sums count the calculated bands' states within 1.2 eV of the band edges, with BoltzTraP2's limit on the Fermi function's argument (fd._FD_XMAX) set to 60. For the second set, our script finds the mean squared velocity at each energy in bins of 0.005 meV, on up to eight randomly shifted k-meshes.", "BoltzTraP2 interpolated the bands from 1,388 k-points that symmetry leaves distinct, and misses further points near the edges by about 1 meV. The crystal's lattice planes lie up to 11.4 Å apart, so each k-point near a band edge was put on a line of 16 across the zone, at right angles to those planes. As a check, the sums were repeated with lines of half as many, and with a Fourier series that is smoother from one line to the next, each time with other random shifts. That changes the given tables of Seebeck coefficients and conductivities by 3% or less, with a coefficient's size taken as at least 86 μV/K and at most 500. Any that it changes by over 5%, or doesn't give, is null, as is an axis's coefficient wherever its conductivity is. So is any mass or power factor that rests on one, or itself changes by over 10%, or whose best doping isn't settled.", "The undoped values hang on the gap, and the coefficient above all on the assumption that electrons and holes have the same relaxation time. At 600 and 900 K they hold only for a perfect crystal, since a real one's defects can outnumber so few carriers. At 300 K so few carriers cross the gap that they aren't given.", "The remaining notes are on the crystal's structure and ground state.", "The crystal lies 20 meV per atom above another structure of this formula, one from our own calculations in space group P2_1/c too but with its atoms arranged differently."]}, "run_times": {"this_property": ["r²SCAN single point, 2 runs (20 atoms): 12 s (20 k-points) and 32 s (84 k-points) on 4 vCPUs (Intel Xeon 6975P-C).", "r²SCAN single point with band energies, 2 runs (20 atoms, 20 k-points): 24 s (bands at 19 k-points) and 32 s (bands at 63 k-points) on 4 vCPUs.", "r²SCAN+SOC single point with band energies, 3 runs (20 atoms, 20 k-points): from 37 s (bands at 30 k-points) to 2.3 min (bands at 152 k-points) on 16 vCPUs (AMD EPYC), summing to 4.5 min.", "r²SCAN+SOC single point with band energies, 7 runs (20 atoms, 20 k-points): from 1.7 min to 3.6 min (both of those: bands at 162 k-points) on 16 vCPUs (Intel Xeon), summing to 19 min.", "BoltzTraP2, band interpolation and Boltzmann transport, 3 runs (20 atoms, 17 bands): from 13 s (700 irreducible k-points) to 30 s (1,388 irreducible k-points) on 4 vCPUs (AMD EPYC), summing to 63 s.", "BoltzTraP2, band interpolation and search for valleys (20 atoms, 17 bands, 261 irreducible k-points): 3 s on 4 vCPUs (AMD EPYC).", "Together these used 6.5 vCPU-hours."]}}